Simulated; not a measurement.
{"formula": "RhSbSe3", "space_group": "Pnma", "property": "orbital make-up of the electronic states", "method": {"name": "r²SCAN, with Löwdin's projections of the states", "program": "our DFT code", "known_error": "In our tests on 61 crystals, our DFT code and VASP agreed within 0.05 eV on a centre and 1 point on a share nine times in ten, but another choice of orbitals often changes a share by 10 to 60% of itself, and typically moves a centre by 0.1 eV, or by 0.3 for an early metal's d and 0.7 for a metal's p."}, "notes": ["Our DFT code projects the states on free atoms' orbitals, made orthogonal by Löwdin's method, and our own script averages over energy, so counts and shares are approximate.", "A shell's centre is the mean energy of the middle 80% of its filled states, over all its element's atoms, and its marks are the means around their 10% and 90% points. Its count includes its share of the bonds, so a formally empty shell has one too.", "Energies are from the valence-band top, and states are counted down to −12 eV, or −17 for Sb 5s, Sb 5p and Se 4p. A shell may have gaps between its marks, so its centre is a mean and needn't be a level. Weight in a distant band can pull a mark far out, and the centre too.", "The shares of the highest filled and the lowest empty state are means over any states that are degenerate with them. Those within 0.3 eV can differ, since a flatter band nearby can outweigh that state.", "The rest of the states lies in shells that aren't named, such as most elements' outer s, or in no orbital, as between the atoms. Most metals' empty p shells aren't projected on, so their neighbours' counts and shares take in part of that weight.", "These states are calculated without spin–orbit coupling, which would split Sb 5p and Se 4p."], "caution": "The crystal's structure or ground state is in some doubt; see the notes after the results.", "values": {"filled_shells": {"Rh 4d": {"electrons_per_atom": 8.0, "centre_eV": -2.51, "lower_mark_eV": -4.8, "upper_mark_eV": -0.8}, "Sb 5s": {"electrons_per_atom": 1.9, "centre_eV": -8.81, "lower_mark_eV": -12.9, "upper_mark_eV": -2.8}, "Sb 5p": {"electrons_per_atom": 2.6, "centre_eV": null, "lower_mark_eV": null, "upper_mark_eV": -1.2}, "Se 4p": {"electrons_per_atom": 4.3, "centre_eV": -3.33, "lower_mark_eV": -5.9, "upper_mark_eV": -0.8}}, "shares_within_0.3_eV_of_the_valence_band_top_percent": {"Se 4p": 61, "Rh 4d": 25, "Sb 5p": 7, "Sb 5s": 5, "the rest": 3}, "shares_within_0.3_eV_of_the_conduction_band_bottom_percent": {"Se 4p": 33, "Rh 4d": 32, "Sb 5p": 23, "Sb 5s": 1, "the rest": 11}, "shares_of_the_highest_filled_state_percent": {"Se 4p": 58, "Rh 4d": 22, "Sb 5s": 9, "Sb 5p": 9, "the rest": 3}, "shares_of_the_lowest_empty_state_percent": {"Sb 5p": 31, "Rh 4d": 29, "Se 4p": 29, "the rest": 11}}, "structure": {"cell": {"a": 9.211, "b": 3.828, "c": 13.118}, "sites": [["Rh", "4c", 0.1635, 0.25, 0.047], ["Sb", "4c", 0.013, 0.25, 0.666], ["Se", "4c", 0.1752, 0.25, 0.4911], ["Se", "4c", 0.2963, 0.25, 0.2111], ["Se", "4c", 0.4948, 0.25, 0.602]], "relaxed_in": "r²SCAN", "starting_structure": "a calculated one from the Alexandria database"}, "ground_state": {"method": "r²SCAN", "program": "our DFT code", "energy_above_hull_meV_per_atom": 24, "magnetic_order": "none"}, "notes_on_the_results": {"notes": ["Part of Sb 5p lies far down, among the s bands, which pull its lower mark down to −10.9 eV, and can pull its centre too, which comes out at −4.10 eV, so neither is given as a value.", "The remaining notes are on the crystal's structure and ground state.", "Without spin–orbit coupling, a narrow gap in r²SCAN of a compound of Sb, Te, Hg or Tl can be too wide as well as too narrow."]}, "run_times": {"this_property": ["Our DFT code, r²SCAN single point with density of states (20 atoms, 96 k-points, 450-point k-mesh for the density of states): 68 s on 16 vCPUs (AMD EPYC)."]}}